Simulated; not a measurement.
{"formula": "La3BS6", "space_group": "Cmc2_1", "property": "Bader charges", "method": {"name": "r²SCAN, with Bader's analysis of the density", "program": "our DFT code", "known_error": "In our tests on over 100 crystals, our DFT code's and VASP's mean charges of an element differed by 0.01 e in the median, and by about 0.3 e at most, in perchlorates, where our DFT code's match a calculation with all the electrons."}, "notes": ["A Bader charge is not an oxidation state: in a salt it's usually smaller, and in an alloy it also counts how the atoms share the space.", "Our own script averages the atoms' charges, and gives any maximum of the density on a bond between two like atoms of a non-metal or metalloid to those atoms.", "The remaining notes are on the crystal's structure and ground state.", "The gap in r²SCAN is typically 20 to 30% too narrow, by our tests."], "structure": {"cell": {"a": 11.072, "b": 13.703, "c": 6.537}, "sites": [["La", "4a", 0, 0.108, 0], ["La", "8b", 0.1845, 0.3962, 0.0666], ["B", "4a", 0, 0.3071, 0.622], ["S", "4a", 0, 0.2939, 0.3214], ["S", "4a", 0, 0.4431, 0.7262], ["S", "8b", 0.1431, 0.2472, 0.744], ["S", "8b", 0.1597, 0.0192, 0.2869]], "relaxed_in": "r²SCAN", "starting_structure": "a calculated one from the Alexandria database"}, "values": {"mean_charges_e": {"La": 1.94, "B": 1.56, "S": -1.23}, "mean_basin_volumes_Å3": {"La": 21.5, "B": 4.3, "S": 29.9}}, "ground_state": {"method": "r²SCAN", "program": "our DFT code", "energy_above_hull_meV_per_atom": 78, "magnetic_order": "none"}, "run_times": {"this_property": ["Our DFT code, r²SCAN single point with Bader charges (20 atoms, 90 k-points): 71 s on 4 vCPUs (AMD EPYC)."]}}